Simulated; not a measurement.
{"formula": "MgRuGe", "space_group": "Pnma", "property": "Mössbauer parameters", "of": {"nucleus": "99Ru"}, "method": {"name": "r²SCAN", "program": "dft", "known_error": "In our tests its isomer shifts missed 11 measured ones by 0.06 mm/s on average, of a range of 1.9."}, "notes": ["The parameters are for atoms at rest. Velocities are for the γ ray of 89.4 keV. The coupling is eQVzz, for the excited level's tabulated quadrupole moment Q of +231 mb (Stone, IAEA, INDC(NDS)-0833, 2021).", "The isomer shift is against Ru metal, from the density at the nucleus by a straight line that is fitted to the measured shifts of 11 sites. Four of those are complex ions, which we calculated in salts of our own choice. We haven't compared this nucleus's calculated couplings with measured ones."], "structure": {"cell": {"a": 6.759, "b": 4.044, "c": 7.142}, "sites": [["Mg", "4c", 0.0117, 0.25, 0.1664], ["Ru", "4c", 0.1525, 0.25, 0.5483], ["Ge", "4c", 0.2936, 0.25, 0.8665]], "relaxed_in": "r²SCAN", "starting_structure": "a calculated one from the Alexandria database"}, "values": {"sites": {"Ru": {"isomer_shift_mm_per_s": -0.39, "quadrupole_coupling_mm_per_s": -0.6, "Vzz_1e21_V_per_m2": -7.73, "asymmetry": 0.25, "Vzz_axis": "at 85° to its shortest bond (to Ge)"}}}, "ground_state": {"method": "r²SCAN", "program": "dft", "energy_above_hull_meV_per_atom": 38, "magnetic_order": "none"}, "notes_on_the_results": {"notes": ["By Löwdin's projections, Ru's d orbitals hold 7.72 electrons, and dxy + dx²−y² − (dxz + dyz)/2 − dz² is −0.11, with z along the axis of Vzz. These counts move charge from anions to cations, so they compare only between sites with like neighbours, and to about 0.03 electron. A positive imbalance makes Vzz more positive, but uneven p orbitals, which aren't counted, often outweigh it.", "The remaining notes are on the crystal's structure and ground state.", "The crystal lies 38 meV per atom above another structure of this formula, one from OQMD in space group P4/nmm."]}, "run_times": {"this_property": ["r²SCAN single point with electric field gradients (12 atoms, 980 k-points): 17 s on 16 vCPUs (Intel Xeon).", "r²SCAN single point with electric field gradients (12 atoms, 450 k-points): 33 s on 4 vCPUs (Intel Xeon).", "r²SCAN single point (12 atoms, 450 k-points): 55 s on 4 vCPUs (Intel Xeon).", "Together these used 10 vCPU-minutes."]}}